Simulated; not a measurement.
{"material": "amorphous B₀.₈Ta₀.₂O₁.₇ on Ga₂AsP", "family": "amorphous insulators on silicon, germanium and other cubic channels", "design": {"channel": "Ga2AsP", "host": "B", "guest": "Ta", "share": 0.2, "nitrogen": 0}, "what": "one periodic stack of amorphous B₀.₈Ta₀.₂O₁.₇ and Ga₂AsP(001), with two interfaces", "formula": "Ga48Ta11As20B43O104P20", "method": "A stack is periodic, with two abrupt interfaces on Ga₂AsP(001), and has no native oxide, interlayer, hydrogen or fixed charge. Both of the channel's faces end in Ga. The insulator has just enough extra anions to take the electrons of the faces' cut bonds. The channel is an unstrained, ordered cell of eight atoms, and not a random alloy. The insulator was melted and quenched between the faces by the learned potential PET-MAD, with every mass set to 25 u, under restraints that keep the channel whole, its back bonds free of anions, the anions apart and the film unpolarised. Then r²SCAN relaxed it for up to about eight steps at one k-point, with the channel's inner planes held, and lined up the two sides by the potentials at their atoms. The insulator's edges are medians over 6 cells of the glass alone, which PET-MAD quenched and r²SCAN relaxed. They are from PBE0 with 1/ε∞ of exact exchange, in one snapshot of PET-MAD's zero-point and 300 K vibrations. The channel's edges are HSE06's at r²SCAN's lattice, with the valence edge raised as spin–orbit coupling raises r²SCAN's. The code is our DFT code, but for the channel's lattice and spin–orbit shift and the glass's ε∞, which are VASP's.", "check_against_measurements": {"summary": "This method failed its check, against internal photoemission from one group on 12 channels and photoemission from seven groups on silicon. Between channels, a change in the insulator's conduction edge over the channel's valence edge was 0.68 eV off (root mean square), where 0.5 was allowed and predicting no change gives 0.70. A change of insulator was 0.69 eV off for electrons, against 0.64, and 0.87 for holes, against 0.92. Without silica, both were about twice as far off as predicting no change. Against internal photoemission, the conduction edges of insulators other than silica lay 0.5 eV too low on silicon, on average, and 0.5 eV too high on germanium. Barriers for holes were 0.7 eV too high on average, and Al₂O₃'s and HfO₂'s on silicon 0.9 to 2.3 eV too high. Nine of the alloy channels weren't compared, SiGe among them. The channel's gap, which the barrier for electrons subtracts, is unchecked, as are the density, the permittivity and the bonds.", "properties": {}}, "caveats": ["The potential feels no long-range field, and it sets where the ions near the interface end up, and so the interface's dipole. Melting eight pairs again in r²SCAN moved their mean barriers by up to 0.7 eV, and the standard errors leave that out.", "A stack has a gap if r²SCAN gives it over 0.3 eV at its one k-point. The others are averaged in, and the mean is unsound if they are the majority.", "By our own rule, a cell is partly crystallised if its cations' strongest Bragg peak is over half a perfect crystal's. Glassy ones have 0.15 to 0.4 of it, and some lie between.", "The hybrid's gaps of these glasses can miss those of real films by about 2 eV either way. Silica's is 9.9 eV against a measured 8.9 (Afanas'ev and Stesmans, 2000)."], "this_stack": {"electron_barrier_ev": 0.302, "hole_barrier_ev": 5.41, "r2scan_gap_at_one_k_point_ev": 0.954}, "mean_of_all_stacks": {"electron_barrier_ev": 1.76, "hole_barrier_ev": 3.953, "percent_with_a_gap": 100.0}, "partly_crystallised": false, "strongest_bragg_peak_of_the_cations": 0.125, "mean_atom_of_the_channel_faces": {"bonds_to_insulator_anions": 2.188, "bonds_to_insulator_cations": 0.062, "bonds_along_the_face": 0.0, "share_with_under_four_bonds": 0.0}, "largest_force_left_ev_angstrom": 0.054, "quench_ps": 13.8, "structure_from_learned_potential": {"lattice_angstrom": [[11.115, 0.0, 0.0], [0.0, 11.115, 0.0], [0.0, 0.0, 35.984]], "sites_fractional": [["Ga", 0.0227, 0.0454, 0.3948], ["Ga", 0.2531, 0.2174, 0.3816], ["Ga", 0.0526, 0.5243, 0.3855], ["Ga", 0.2383, 0.7518, 0.3816], ["Ga", 0.5073, 0.9198, 0.3994], ["Ga", 0.7331, 0.2561, 0.3842], ["Ga", 0.5217, 0.5047, 0.3842], ["Ga", 0.7242, 0.712, 0.3842], ["P", 0.136, 0.3677, 0.3477], ["As", 0.3987, 0.1067, 0.3469], ["P", 0.1179, 0.8872, 0.3479], ["As", 0.3765, 0.6228, 0.348], ["P", 0.6244, 0.3765, 0.3429], ["As", 0.8761, 0.1298, 0.35], ["P", 0.6264, 0.8636, 0.3485], ["As", 0.8863, 0.6178, 0.3498], ["Ga", 0.0026, 0.2498, 0.3093], ["Ga", 0.2472, 0.0027, 0.3099], ["Ga", 0.0065, 0.755, 0.3103], ["Ga", 0.2502, 0.4999, 0.3088], ["Ga", 0.5014, 0.2481, 0.3081], ["Ga", 0.7481, 0.0023, 0.3108], ["Ga", 0.5013, 0.7466, 0.3087], ["Ga", 0.7508, 0.5007, 0.3087], ["P", 0.125, 0.125, 0.2703], ["As", 0.375, 0.375, 0.2703], ["P", 0.125, 0.625, 0.2703], ["As", 0.375, 0.875, 0.2703], ["P", 0.625, 0.125, 0.2703], ["As", 0.875, 0.375, 0.2703], ["P", 0.625, 0.625, 0.2703], ["As", 0.875, 0.875, 0.2703], ["Ga", 0.0044, 0.0, 0.2317], ["Ga", 0.2456, 0.25, 0.2317], ["Ga", 0.0044, 0.5, 0.2317], ["Ga", 0.2456, 0.75, 0.2317], ["Ga", 0.5044, 0.0, 0.2317], ["Ga", 0.7456, 0.25, 0.2317], ["Ga", 0.5044, 0.5, 0.2317], ["Ga", 0.7456, 0.75, 0.2317], ["P", 0.125, 0.375, 0.1931], ["As", 0.375, 0.125, 0.1931], ["P", 0.125, 0.875, 0.1931], ["As", 0.375, 0.625, 0.1931], ["P", 0.625, 0.375, 0.1931], ["As", 0.875, 0.125, 0.1931], ["P", 0.625, 0.875, 0.1931], ["As", 0.875, 0.625, 0.1931], ["Ga", 0.0044, 0.25, 0.1544], ["Ga", 0.2456, 0.0, 0.1544], ["Ga", 0.0044, 0.75, 0.1544], ["Ga", 0.2456, 0.5, 0.1544], ["Ga", 0.5044, 0.25, 0.1544], ["Ga", 0.7456, 0.0, 0.1544], ["Ga", 0.5044, 0.75, 0.1544], ["Ga", 0.7456, 0.5, 0.1544], ["P", 0.125, 0.125, 0.1158], ["As", 0.375, 0.375, 0.1158], ["P", 0.125, 0.625, 0.1158], ["As", 0.375, 0.875, 0.1158], ["P", 0.625, 0.125, 0.1158], ["As", 0.875, 0.375, 0.1158], ["P", 0.625, 0.625, 0.1158], ["As", 0.875, 0.875, 0.1158], ["Ga", 0.0076, 0.9975, 0.0764], ["Ga", 0.2484, 0.2419, 0.0775], ["Ga", 0.0063, 0.5025, 0.079], ["Ga", 0.2448, 0.7516, 0.0756], ["Ga", 0.4958, 0.0019, 0.0754], ["Ga", 0.7449, 0.249, 0.0784], ["Ga", 0.5029, 0.5014, 0.0778], ["Ga", 0.738, 0.7607, 0.0787], ["P", 0.1236, 0.3695, 0.0417], ["As", 0.3651, 0.1208, 0.0346], ["P", 0.1383, 0.8899, 0.0376], ["As", 0.3795, 0.6232, 0.0364], ["P", 0.6271, 0.3758, 0.0421], ["As", 0.8623, 0.1175, 0.0378], ["P", 0.6163, 0.8746, 0.0365], ["As", 0.8777, 0.6404, 0.0462], ["Ga", 0.9673, 0.2719, 0.0063], ["Ga", 0.2491, 0.0159, 0.9818], ["Ga", 0.0145, 0.7565, 0.008], ["Ga", 0.2791, 0.4594, 0.0045], ["Ga", 0.508, 0.2499, 0.0031], ["Ga", 0.6957, 0.0333, 0.9991], ["Ga", 0.5458, 0.7116, 0.9975], ["Ga", 0.7532, 0.5105, 0.0105], ["O", 0.4265, 0.519, 0.5328], ["O", 0.7443, 0.3534, 0.7646], ["O", 0.4726, 0.4362, 0.4766], ["B", 0.4844, 0.3531, 0.4487], ["O", 0.8675, 0.9207, 0.5345], ["O", 0.9897, 0.5284, 0.9124], ["O", 0.2369, 0.4711, 0.6489], ["B", 0.0808, 0.8021, 0.4743], ["O", 0.6198, 0.6125, 0.4061], ["Ta", 0.38, 0.2922, 0.7916], ["O", 0.9388, 0.2008, 0.5186], ["O", 0.9977, 0.1979, 0.4228], ["O", 0.7918, 0.2719, 0.6842], ["Ta", 0.8651, 0.936, 0.588], ["B", 0.5762, 0.1494, 0.7141], ["B", 0.2054, 0.4756, 0.7601], ["O", 0.0205, 0.9835, 0.7873], ["O", 0.1659, 0.4535, 0.884], ["B", 0.3509, 0.1125, 0.7244], ["O", 0.4864, 0.8615, 0.5398], ["O", 0.6846, 0.133, 0.7357], ["B", 0.3979, 0.6735, 0.9379], ["O", 0.5403, 0.3434, 0.7832], ["B", 0.6881, 0.1477, 0.5986], ["Ta", 0.0367, 0.7207, 0.6197], ["Ta", 0.6171, 0.1858, 0.5276], ["O", 0.4361, 0.1557, 0.8196], ["Ta", 0.2563, 0.3128, 0.8863], ["B", 0.8492, 0.8863, 0.9595], ["O", 0.6948, 0.9252, 0.7492], ["O", 0.5276, 0.3293, 0.5322], ["O", 0.9895, 0.4055, 0.8185], ["O", 0.1544, 0.2066, 0.9125], ["O", 0.9732, 0.7688, 0.459], ["B", 0.1969, 0.9653, 0.72], ["O", 0.785, 0.7945, 0.4303], ["O", 0.1266, 0.5615, 0.7722], ["Ta", 0.194, 0.0472, 0.5812], ["Ta", 0.3702, 0.7623, 0.6096], ["B", 0.3286, 0.5181, 0.6281], ["O", 0.4146, 0.3753, 0.9779], ["O", 0.3503, 0.4687, 0.5934], ["B", 0.1284, 0.8115, 0.5401], ["B", 0.5712, 0.8395, 0.5658], ["O", 0.3034, 0.4443, 0.78], ["O", 0.6146, 0.1555, 0.9794], ["O", 0.5855, 0.221, 0.6838], ["O", 0.7875, 0.368, 0.4183], ["B", 0.9052, 0.8409, 0.4368], ["B", 0.5929, 0.967, 0.8181], ["O", 0.6934, 0.8494, 0.5582], ["O", 0.2222, 0.8679, 0.9601], ["O", 0.6362, 0.531, 0.7796], ["B", 0.353, 0.0349, 0.9118], ["O", 0.4809, 0.0904, 0.7263], ["B", 0.5369, 0.1499, 0.4309], ["O", 0.0648, 0.618, 0.9848], ["O", 0.0014, 0.4104, 0.4266], ["O", 0.3792, 0.1139, 0.8815], ["B", 0.4122, 0.4317, 0.9429], ["O", 0.0201, 0.762, 0.8007], ["O", 0.3016, 0.1423, 0.6885], ["B", 0.099, 0.1986, 0.947], ["B", 0.0701, 0.5326, 0.883], ["O", 0.7635, 0.9593, 0.9557], ["O", 0.5225, 0.9881, 0.8484], ["O", 0.8776, 0.7795, 0.6096], ["B", 0.0222, 0.8696, 0.7941], ["O", 0.9781, 0.3554, 0.7317], ["Ta", 0.8399, 0.2614, 0.7335], ["B", 0.4722, 0.9439, 0.5115], ["B", 0.0601, 0.2158, 0.5226], ["O", 0.0776, 0.0034, 0.7236], ["O", 0.6171, 0.8511, 0.8069], ["O", 0.2065, 0.7478, 0.6417], ["O", 0.3513, 0.1144, 0.5706], ["O", 0.4223, 0.1234, 0.6338], ["O", 0.4525, 0.0578, 0.4275], ["O", 0.585, 0.8634, 0.442], ["O", 0.0517, 0.6122, 0.8558], ["O", 0.3964, 0.3624, 0.9113], ["O", 0.2209, 0.8756, 0.6945], ["B", 0.6395, 0.4102, 0.7765], ["O", 0.739, 0.1876, 0.5637], ["B", 0.311, 0.126, 0.6518], ["O", 0.1074, 0.7511, 0.5079], ["O", 0.5153, 0.2363, 0.4585], ["O", 0.8855, 0.3607, 0.478], ["O", 0.1235, 0.2773, 0.4955], ["O", 0.2079, 0.1115, 0.6305], ["O", 0.9358, 0.8161, 0.9647], ["B", 0.4452, 0.0854, 0.8497], ["O", 0.1955, 0.4374, 0.9597], ["O", 0.4694, 0.7551, 0.9551], ["O", 0.1921, 0.0703, 0.4059], ["B", 0.6915, 0.8341, 0.4543], ["O", 0.6644, 0.6114, 0.9833], ["O", 0.1887, 0.295, 0.4337], ["O", 0.3937, 0.6154, 0.6394], ["O", 0.5505, 0.0405, 0.5099], ["O", 0.3225, 0.9191, 0.9029], ["O", 0.5586, 0.1237, 0.5829], ["O", 0.0981, 0.7475, 0.5724], ["O", 0.9316, 0.9478, 0.4238], ["O", 0.9189, 0.12, 0.75], ["O", 0.7505, 0.0349, 0.6096], ["B", 0.373, 0.5462, 0.5649], ["O", 0.2871, 0.01, 0.7401], ["O", 0.3278, 0.216, 0.7506], ["Ta", 0.0325, 0.4785, 0.96], ["B", 0.1977, 0.2332, 0.4687], ["B", 0.1161, 0.4778, 0.6495], ["B", 0.4414, 0.1212, 0.5965], ["B", 0.7286, 0.6126, 0.7776], ["O", 0.1154, 0.1687, 0.5528], ["O", 0.1662, 0.9258, 0.5422], ["B", 0.0742, 0.3973, 0.7109], ["O", 0.7422, 0.211, 0.4933], ["O", 0.1817, 0.4212, 0.7264], ["O", 0.1539, 0.8861, 0.4583], ["O", 0.6416, 0.0609, 0.7974], ["O", 0.3529, 0.0818, 0.946], ["B", 0.0612, 0.2971, 0.4267], ["O", 0.7217, 0.8383, 0.4916], ["B", 0.0089, 0.0385, 0.7519], ["O", 0.3798, 0.9292, 0.488], ["O", 0.1456, 0.6391, 0.4056], ["O", 0.89, 0.4265, 0.9895], ["O", 0.2713, 0.2951, 0.8364], ["B", 0.6724, 0.0378, 0.7617], ["O", 0.0175, 0.986, 0.5987], ["O", 0.633, 0.1479, 0.4087], ["O", 0.0128, 0.2856, 0.9552], ["O", 0.7034, 0.7209, 0.7615], ["O", 0.3468, 0.8618, 0.4097], ["B", 0.6885, 0.2411, 0.6636], ["O", 0.8404, 0.5887, 0.7895], ["O", 0.337, 0.6668, 0.5688], ["B", 0.8804, 0.3785, 0.4404], ["O", 0.2968, 0.9076, 0.6015], ["B", 0.6706, 0.8304, 0.7729], ["O", 0.6931, 0.235, 0.6269], ["B", 0.2796, 0.8366, 0.9284], ["B", 0.476, 0.4249, 0.5139], ["Ta", 0.2875, 0.9835, 0.4463], ["O", 0.0306, 0.8016, 0.6681], ["B", 0.153, 0.8134, 0.6707], ["O", 0.1172, 0.1174, 0.9738], ["B", 0.7591, 0.8691, 0.5251], ["O", 0.5359, 0.8035, 0.6006], ["Ta", 0.9995, 0.5576, 0.8074], ["O", 0.2659, 0.1358, 0.4732], ["O", 0.423, 0.5513, 0.9403], ["B", 0.8569, 0.257, 0.4963], ["O", 0.0495, 0.5554, 0.6265], ["O", 0.2965, 0.7138, 0.9204], ["O", 0.4589, 0.3823, 0.4134], ["O", 0.0493, 0.4153, 0.6743]]}, "structure_after_r2scan": {"lattice_angstrom": [[11.115, 0.0, 0.0], [0.0, 11.115, 0.0], [0.0, 0.0, 35.984]], "sites_fractional": [["Ga", 0.0111, 0.0476, 0.3938], ["Ga", 0.2466, 0.2206, 0.3799], ["Ga", 0.0474, 0.5278, 0.3851], ["Ga", 0.2326, 0.7533, 0.381], ["Ga", 0.4955, 0.9397, 0.3938], ["Ga", 0.7255, 0.2571, 0.384], ["Ga", 0.5178, 0.5048, 0.3824], ["Ga", 0.7167, 0.7131, 0.383], ["P", 0.132, 0.3704, 0.3476], ["As", 0.3936, 0.1077, 0.3465], ["P", 0.1116, 0.8879, 0.348], ["As", 0.3731, 0.6252, 0.3481], ["P", 0.6217, 0.3771, 0.3421], ["As", 0.8694, 0.1329, 0.3495], ["P", 0.6242, 0.8647, 0.3472], ["As", 0.8825, 0.6205, 0.3501], ["Ga", 0.0011, 0.2496, 0.3089], ["Ga", 0.2433, 0.9996, 0.3094], ["Ga", 0.0047, 0.7536, 0.3098], ["Ga", 0.2493, 0.5004, 0.3084], ["Ga", 0.5015, 0.2469, 0.3074], ["Ga", 0.7465, 0.0007, 0.31], ["Ga", 0.5008, 0.7459, 0.3081], ["Ga", 0.7507, 0.5014, 0.3084], ["P", 0.125, 0.125, 0.2703], ["As", 0.375, 0.375, 0.2703], ["P", 0.125, 0.625, 0.2703], ["As", 0.375, 0.875, 0.2703], ["P", 0.625, 0.125, 0.2703], ["As", 0.875, 0.375, 0.2703], ["P", 0.625, 0.625, 0.2703], ["As", 0.875, 0.875, 0.2703], ["Ga", 0.0044, 0.0, 0.2317], ["Ga", 0.2456, 0.25, 0.2317], ["Ga", 0.0044, 0.5, 0.2317], ["Ga", 0.2456, 0.75, 0.2317], ["Ga", 0.5044, 0.0, 0.2317], ["Ga", 0.7456, 0.25, 0.2317], ["Ga", 0.5044, 0.5, 0.2317], ["Ga", 0.7456, 0.75, 0.2317], ["P", 0.125, 0.375, 0.1931], ["As", 0.375, 0.125, 0.1931], ["P", 0.125, 0.875, 0.1931], ["As", 0.375, 0.625, 0.1931], ["P", 0.625, 0.375, 0.1931], ["As", 0.875, 0.125, 0.1931], ["P", 0.625, 0.875, 0.1931], ["As", 0.875, 0.625, 0.1931], ["Ga", 0.0044, 0.25, 0.1544], ["Ga", 0.2456, 0.0, 0.1544], ["Ga", 0.0044, 0.75, 0.1544], ["Ga", 0.2456, 0.5, 0.1544], ["Ga", 0.5044, 0.25, 0.1544], ["Ga", 0.7456, 0.0, 0.1544], ["Ga", 0.5044, 0.75, 0.1544], ["Ga", 0.7456, 0.5, 0.1544], ["P", 0.125, 0.125, 0.1158], ["As", 0.375, 0.375, 0.1158], ["P", 0.125, 0.625, 0.1158], ["As", 0.375, 0.875, 0.1158], ["P", 0.625, 0.125, 0.1158], ["As", 0.875, 0.375, 0.1158], ["P", 0.625, 0.625, 0.1158], ["As", 0.875, 0.875, 0.1158], ["Ga", 0.0083, 0.9969, 0.0763], ["Ga", 0.2481, 0.2416, 0.0777], ["Ga", 0.0061, 0.5033, 0.0791], ["Ga", 0.246, 0.7505, 0.0757], ["Ga", 0.4982, 0.0005, 0.0754], ["Ga", 0.7462, 0.2475, 0.0784], ["Ga", 0.5038, 0.5016, 0.0776], ["Ga", 0.739, 0.7597, 0.0783], ["P", 0.1242, 0.3702, 0.0415], ["As", 0.3685, 0.1222, 0.0347], ["P", 0.1401, 0.888, 0.0375], ["As", 0.3819, 0.6243, 0.0352], ["P", 0.6305, 0.3769, 0.0417], ["As", 0.8645, 0.1179, 0.0369], ["P", 0.6182, 0.874, 0.0353], ["As", 0.8796, 0.6404, 0.0449], ["Ga", 0.9703, 0.2727, 0.0056], ["Ga", 0.2554, 0.0126, 0.9838], ["Ga", 0.0155, 0.7569, 0.0067], ["Ga", 0.281, 0.4589, 0.0047], ["Ga", 0.5122, 0.2519, 0.0035], ["Ga", 0.6968, 0.0358, 0.9988], ["Ga", 0.5497, 0.7092, 0.9958], ["Ga", 0.7565, 0.5098, 0.0091], ["O", 0.4027, 0.538, 0.5266], ["O", 0.7218, 0.3219, 0.757], ["O", 0.4588, 0.4471, 0.4727], ["B", 0.4753, 0.3576, 0.447], ["O", 0.831, 0.9279, 0.5321], ["O", 0.9949, 0.5134, 0.9085], ["O", 0.1897, 0.457, 0.6373], ["B", 0.0704, 0.803, 0.471], ["O", 0.6157, 0.6111, 0.4053], ["Ta", 0.3568, 0.2599, 0.7869], ["O", 0.9145, 0.2189, 0.5202], ["O", 0.9862, 0.2012, 0.4233], ["O", 0.7694, 0.2193, 0.6811], ["Ta", 0.8284, 0.9392, 0.5855], ["B", 0.554, 0.1149, 0.7153], ["B", 0.1823, 0.4351, 0.7482], ["O", 0.979, 0.9345, 0.7876], ["O", 0.1721, 0.4251, 0.8842], ["B", 0.327, 0.0706, 0.7252], ["O", 0.4601, 0.8789, 0.5417], ["O", 0.6661, 0.0918, 0.7343], ["B", 0.4027, 0.6678, 0.9357], ["O", 0.5175, 0.3049, 0.7742], ["B", 0.6477, 0.1563, 0.5953], ["Ta", 0.9961, 0.7146, 0.6154], ["Ta", 0.5892, 0.2022, 0.5231], ["O", 0.4165, 0.1214, 0.8147], ["Ta", 0.2677, 0.2868, 0.886], ["B", 0.8544, 0.8972, 0.959], ["O", 0.6765, 0.8876, 0.7535], ["O", 0.4951, 0.3436, 0.5301], ["O", 0.9818, 0.3429, 0.8031], ["O", 0.1552, 0.1922, 0.9114], ["O", 0.9611, 0.7715, 0.4567], ["B", 0.1774, 0.9203, 0.7206], ["O", 0.7712, 0.7993, 0.4298], ["O", 0.1017, 0.5189, 0.761], ["Ta", 0.1585, 0.048, 0.5803], ["Ta", 0.3377, 0.7586, 0.6059], ["B", 0.2759, 0.5098, 0.6156], ["O", 0.4166, 0.3763, 0.9774], ["O", 0.2829, 0.4766, 0.5787], ["B", 0.0997, 0.8131, 0.5373], ["B", 0.5438, 0.8402, 0.5657], ["O", 0.2821, 0.4052, 0.7673], ["O", 0.6133, 0.1553, 0.9783], ["O", 0.5594, 0.1889, 0.6854], ["O", 0.7756, 0.3705, 0.4183], ["B", 0.8906, 0.8461, 0.4359], ["B", 0.593, 0.9535, 0.8227], ["O", 0.6652, 0.8392, 0.5567], ["O", 0.2399, 0.8635, 0.9612], ["O", 0.6136, 0.4929, 0.7786], ["B", 0.3519, 0.0325, 0.912], ["O", 0.4589, 0.0588, 0.7287], ["B", 0.5261, 0.1556, 0.4316], ["O", 0.0573, 0.6231, 0.979], ["O", 0.9899, 0.4142, 0.4255], ["O", 0.373, 0.1121, 0.8796], ["B", 0.4134, 0.4271, 0.942], ["O", 0.9931, 0.7104, 0.7948], ["O", 0.2809, 0.0962, 0.6884], ["B", 0.1016, 0.1896, 0.9468], ["B", 0.0721, 0.4949, 0.8796], ["O", 0.7644, 0.9643, 0.9545], ["O", 0.5243, 0.9863, 0.8521], ["O", 0.8412, 0.7831, 0.608], ["B", 0.9896, 0.8193, 0.7918], ["O", 0.9572, 0.3131, 0.7219], ["Ta", 0.8212, 0.2207, 0.73], ["B", 0.4536, 0.9543, 0.511], ["B", 0.037, 0.2252, 0.5233], ["O", 0.06, 0.9587, 0.7267], ["O", 0.6174, 0.8346, 0.8153], ["O", 0.1697, 0.7336, 0.636], ["O", 0.3161, 0.1124, 0.5697], ["O", 0.3941, 0.1108, 0.6321], ["O", 0.4375, 0.0696, 0.4277], ["O", 0.5723, 0.879, 0.4372], ["O", 0.0464, 0.5455, 0.8464], ["O", 0.3986, 0.3507, 0.9112], ["O", 0.1952, 0.8349, 0.6932], ["B", 0.6165, 0.3739, 0.7708], ["O", 0.7012, 0.2076, 0.5625], ["B", 0.2855, 0.1025, 0.6514], ["O", 0.0972, 0.7519, 0.505], ["O", 0.5066, 0.2428, 0.4603], ["O", 0.8733, 0.377, 0.4778], ["O", 0.1053, 0.2776, 0.4962], ["O", 0.1795, 0.1001, 0.6309], ["O", 0.9448, 0.8326, 0.9641], ["B", 0.4372, 0.0735, 0.8482], ["O", 0.1978, 0.4392, 0.9599], ["O", 0.4771, 0.7479, 0.952], ["O", 0.1824, 0.077, 0.4046], ["B", 0.6725, 0.8402, 0.4513], ["O", 0.6659, 0.607, 0.9809], ["O", 0.1751, 0.2992, 0.4351], ["O", 0.3514, 0.5974, 0.6284], ["O", 0.537, 0.0472, 0.5089], ["O", 0.3241, 0.918, 0.9019], ["O", 0.5223, 0.1333, 0.5796], ["O", 0.0565, 0.7496, 0.5686], ["O", 0.9164, 0.9544, 0.4239], ["O", 0.9011, 0.0826, 0.7487], ["O", 0.7111, 0.04, 0.6041], ["B", 0.3305, 0.5605, 0.5551], ["O", 0.2723, 0.961, 0.7392], ["O", 0.2892, 0.1695, 0.7505], ["Ta", 0.0346, 0.4763, 0.9583], ["B", 0.181, 0.2344, 0.4691], ["B", 0.0695, 0.4653, 0.6404], ["B", 0.4088, 0.119, 0.5944], ["B", 0.7092, 0.5714, 0.7812], ["O", 0.0864, 0.1769, 0.5546], ["O", 0.131, 0.9296, 0.541], ["B", 0.0456, 0.3652, 0.7002], ["O", 0.722, 0.2353, 0.4931], ["O", 0.1569, 0.3847, 0.7138], ["O", 0.1433, 0.8865, 0.4551], ["O", 0.6377, 0.04, 0.7982], ["O", 0.3541, 0.0829, 0.945], ["B", 0.0493, 0.3006, 0.4268], ["O", 0.6882, 0.8328, 0.4901], ["B", 0.9842, 0.9951, 0.7531], ["O", 0.3658, 0.9351, 0.4869], ["O", 0.1414, 0.6411, 0.4059], ["O", 0.8921, 0.4239, 0.9871], ["O", 0.276, 0.2869, 0.8339], ["B", 0.6591, 0.0044, 0.7628], ["O", 0.9798, 0.991, 0.5967], ["O", 0.6228, 0.152, 0.4099], ["O", 0.019, 0.2797, 0.9541], ["O", 0.6879, 0.6881, 0.7723], ["O", 0.3384, 0.8716, 0.4077], ["B", 0.6571, 0.2124, 0.6632], ["O", 0.8198, 0.5336, 0.7902], ["O", 0.3027, 0.6821, 0.5616], ["B", 0.8693, 0.387, 0.4396], ["O", 0.2609, 0.9019, 0.5994], ["B", 0.66, 0.8011, 0.781], ["O", 0.6484, 0.2321, 0.627], ["B", 0.2885, 0.833, 0.9284], ["B", 0.4528, 0.4391, 0.5099], ["Ta", 0.2755, 0.9884, 0.4439], ["O", 0.9987, 0.7851, 0.6655], ["B", 0.1215, 0.7887, 0.6676], ["O", 0.1209, 0.1089, 0.9734], ["B", 0.7264, 0.8671, 0.5229], ["O", 0.5054, 0.7971, 0.5996], ["Ta", 0.986, 0.499, 0.7997], ["O", 0.2487, 0.137, 0.4736], ["O", 0.4238, 0.5448, 0.9358], ["B", 0.8381, 0.2774, 0.4967], ["O", 0.0009, 0.5476, 0.6201], ["O", 0.3018, 0.7119, 0.9184], ["O", 0.456, 0.3763, 0.411], ["O", 0.0083, 0.3978, 0.6655]]}, "definitions": "The barrier for holes is the channel's valence edge less the insulator's, and that for electrons is the insulator's conduction edge less the channel's. By our own rule, the glass's valence edge passes over one filled level for every 20 anions, which in oxides usually puts it 0.2 to 0.7 eV under the highest, and with nitrogen can put it further. Its conduction edge passes over up to as many empty levels that are spread over fewer than ten atoms.", "run_times": ["r²SCAN and HSE06 on the channel's crystal in our DFT code (8 atoms): 49 s on 16 vCPUs (AMD EPYC).", "melt, quench and vibrations of the glass with PET-MAD, 6 runs (119 atoms): 3,123 to 4,122 s each on 4 vCPUs (AMD EPYC).", "r²SCAN relaxation of the glass in our DFT code, 6 runs (119 atoms): 272 to 992 s each on 16 vCPUs (AMD EPYC, Intel Xeon).", "levels of the glass in our DFT code, once with HSE06 and twice with dielectric-dependent PBE0, 6 runs (119 atoms): 239 to 774 s each on 16 vCPUs (AMD EPYC, Intel Xeon).", "melt and quench of the insulator on the channel with PET-MAD, 10 runs (246 atoms): 1,328 to 1,884 s each on 16 vCPUs (AMD EPYC).", "r²SCAN relaxation of the stack in our DFT code, 10 runs (246 atoms): 226 to 815 s each on 16 vCPUs (AMD EPYC, Intel Xeon)."]}